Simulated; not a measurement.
{"formula": "Hf2MnZn", "space_group": "P4/mmm", "property": "plasma frequency and Fermi velocity", "method": {"name": "r²SCAN", "program": "The DFT code and BoltzTraP2 26.3.1", "known_error": "In our tests on 28 metals, its plasma frequencies missed the measured ones by 13% in the median and were mostly too high, most of all in the magnets Fe and FeSn, at 1.7 and 2.6 times the measured."}, "notes": ["BoltzTraP2 interpolated the bands from 264 irreducible k-points. The sums over the Fermi surface are at 300 K, without spin–orbit coupling. The plasma frequency is Drude's, unscreened. All electrons are taken to have one mean free path λ, which isn't calculated. Correlations that make electrons heavier are left out."], "caution": "The crystal's structure or ground state is in some doubt; see the notes after the results.", "values": {"plasma_frequency_eV": 3.65, "rms_fermi_velocity_1e5_m_per_s": 4.19, "resistivity_times_mean_free_path_1e-16_ohm_m2": 16.5, "lowest_plasma_frequency_eV": 3.26, "highest_plasma_frequency_eV": 3.83, "resistivity_times_mean_free_path_along_best_axis_1e-16_ohm_m2": 15.0, "resistivity_times_mean_free_path_along_worst_axis_1e-16_ohm_m2": 20.8}, "structure": {"cell": {"a": 3.211, "c": 6.497}, "sites": [["Hf", "2g", 0, 0, 0.2318], ["Mn", "1c", 0.5, 0.5, 0], ["Zn", "1d", 0.5, 0.5, 0.5]], "relaxed_in": "r²SCAN", "starting_structure": "a calculated one from the Open Quantum Materials Database"}, "ground_state": {"method": "r²SCAN", "program": "dft", "energy_above_hull_meV_per_atom": 50, "magnetic_order": "none"}, "notes_on_the_results": {"notes": ["The plasma frequency is 3.83 eV in the ab plane and 3.26 along c, with a root mean square of 3.65. On their own k-mesh, these sums have 0.49 states per eV and atom at the Fermi level.", "The resistivity times λ is 15.0 × 10⁻¹⁶ Ω m² in the ab plane and 20.8 along c, with a harmonic mean of 16.5.", "The remaining notes are on the crystal's structure and ground state.", "Learned potentials relaxed some other structures of this formula and put them higher, and DFT didn't calculate them, so one may still be lower."]}, "run_times": {"this_property": ["r²SCAN single point with band energies, 3 runs (4 atoms, 648 k-points): from 9 s (bands at 108 k-points) to 16 s (bands at 320 k-points) on 4 vCPUs (AMD EPYC), summing to 35 s.", "BoltzTraP2, band interpolation and Boltzmann transport, 2 runs (4 atoms, 5 bands): 7 s (108 irreducible k-points) and 8 s (264 irreducible k-points) on 4 vCPUs (AMD EPYC).", "Together these used 3.3 vCPU-minutes."]}}